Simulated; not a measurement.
{"formula": "TaCrCo", "space_group": "Imma", "property": "altermagnetism and spin splitting", "method": {"name": "r²SCAN", "program": "The DFT code and BoltzTraP2 26.3.1", "known_error": "Its classing of a given order agreed with a second analysis for all 137 antiferromagnets in our tests, and r²SCAN overstated the largest splitting by 40% in the one metal that we set against photoemission (Yang et al., arXiv:2405.12575)."}, "notes": ["The remaining notes are on the crystal's structure and ground state.", "r²SCAN puts the magnetic metals Cr, Fe and Co too low in energy beside many of their compounds, so one that has been made can seem unstable, most of all where that element is among its competing phases.", "r²SCAN can give a metal moments that are too large, or that the real one lacks, and can choose the wrong order."], "caution": "Some of these results are doubtful; see the notes after them.", "structure": {"cell": {"a": 4.67, "b": 4.939, "c": 6.898}, "sites": [["Ta", "4e", 0, 0.25, 0.6205], ["Cr", "4c", 0.25, 0.25, 0.25], ["Co", "4a", 0, 0, 0]], "relaxed_in": "r²SCAN", "starting_structure": "a calculated one from the Alexandria database"}, "values": {"is_altermagnet": true, "largest_spin_moment_within_a_sphere_μB": 1.23, "wave_type": "d", "mean_splitting_in_the_top_1_eV_of_filled_states_eV": 0.148, "mean_splitting_in_the_bottom_1_eV_of_empty_states_eV": 0.12, "largest_splitting_in_those_filled_states_eV": 0.777, "largest_spin_polarisation_of_a_current_percent": 9, "is_clearly_below_other_sorts_of_order": null}, "ground_state": {"method": "r²SCAN", "program": "dft", "energy_above_hull_meV_per_atom": 116, "magnetic_order": "antiferromagnetic"}, "notes_on_the_results": {"notes": ["Those differ slightly, which adds to the error of any difference between the runs, and can by itself fail a check.", "In the calculated order, spins are opposed in all of the Cr–Cr pairs at 2.33 Å and in half of the Co–Cr pairs at 2.42 Å. The real crystal's pattern can be another.", "It is an altermagnet, of d-wave type. No translation or inversion takes one spin's atoms to the other's, but a twofold rotation does. So the two spins' bands are split, with a sign that changes across two surfaces through Γ. Of the orders that were searched, the best that isn't an altermagnet lies 16 meV per Cr or Co atom higher. An order that alternates from cell to cell is no altermagnet. For each of the 5 distinct ways to double the cell, the one that is most like this order was also run, with no atom moved from this order's own relaxed structure. The lowest of those, which alternates across the (110) planes, lies 22 meV per Cr or Co atom higher. The energy that is given for the best other order counts the lowest of the doubled cells too.", "The splittings leave out spin–orbit coupling, and are between each band and the same band of the other spin at its k-point. A mean splitting is over a mesh of 1,009 k-points that is skewed to keep off the planes where symmetry allows no splitting. The largest splitting found in the top 1 eV of the filled states is 0.78 eV, between −0.67 and +0.11 eV from the Fermi level, at the zone-boundary point k = (0.5, 0, 0.5). Bands are paired in order of energy, which understates a splitting where they cross. By BoltzTraP2, at 300 K and with one relaxation time for both spins, a current is polarised by up to 9%, one way roughly along [1 −1 1] and the other way roughly along [1 −1 −1]. Here k is in the reciprocal axes of the conventional cell."]}, "run_times": {"this_property": ["r²SCAN single point with band energies (6 atoms, 1,100 k-points, bands at 504 k-points, spin-polarised): 53 s on 16 vCPUs (Intel Xeon).", "BoltzTraP2, band interpolation and Boltzmann transport for one spin (6 atoms, 7 bands, 1,276 irreducible k-points): 11 s on 16 vCPUs (AMD EPYC).", "r²SCAN single point, 5 runs (spin-polarised): from 19 s (6 atoms, 8×8×8 k-mesh) to 87 s (12 atoms, 256 k-points) on 16 vCPUs (Intel Xeon), summing to 3.6 min.", "r²SCAN single point (12 atoms, 256 k-points, spin-polarised): 2.3 min on 16 vCPUs (Intel Xeon).", "Together these used 1.9 vCPU-hours."]}}